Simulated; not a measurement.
{"formula": "Bi4InTe7", "space_group": "P-3m1", "property": "electric field gradients and quadrupole couplings", "method": {"name": "r²SCAN+rVV10", "program": "dft", "known_error": "In our tests on 74 crystals, 83 quadrupole couplings of various elements lay typically 10% from the measured ones, and within 25% four times in five, though small ones can be far off."}, "notes": ["The gradients are for atoms at rest. Vzz is the tensor's principal value of largest size. A coupling is the size of eQVzz/h, for the isotope's tabulated quadrupole moment Q (Stone, IAEA, INDC(NDS)-0833, 2021, and for Bi arXiv:2503.19488). A site's number counts its element's sites in the structure's order. The gradients are calculated with harder PAW data than usual, which can change the gradients at elements other than Bi by about a tenth.", "Spin–orbit coupling is left out, which can move the gradients at and beside Bi, In and Te. In our tests it moved some heavy elements' by next to nothing, and Bi's in Bi₂Se₃ by over half.", "At In, Te1, Te2, Te3 and Te4, a coarser mesh of k-points may change the gradient by up to a quarter, or by 0.04 × 10²¹ V/m² where it is small."], "caution": "Some of these results are doubtful; see the notes after them.", "structure": {"cell": {"a": 4.373, "c": 24.659}, "sites": [["Bi", "2d", "1/3", "2/3", 0.1568], ["Bi", "2d", "1/3", "2/3", 0.4168], ["In", "1a", 0, 0, 0], ["Te", "1b", 0, 0, 0.5], ["Te", "2c", 0, 0, 0.227], ["Te", "2d", "1/3", "2/3", 0.6532], ["Te", "2d", "1/3", "2/3", 0.9274]], "relaxed_in": "r²SCAN+rVV10", "starting_structure": "a calculated one from the Alexandria database"}, "values": {"sites": {"Bi1": {"Vzz_1e21_V_per_m2": 0.24, "asymmetry": 0.0, "Vzz_axis": "along c", "isotope": "209Bi", "quadrupole_coupling_size_MHz": 2.48, "highest_NQR_line_MHz": 0.413}, "Bi2": {"Vzz_1e21_V_per_m2": 3.8, "asymmetry": 0.0, "Vzz_axis": "along c", "isotope": "209Bi", "quadrupole_coupling_size_MHz": 38.8, "highest_NQR_line_MHz": 6.46}, "In": {"Vzz_1e21_V_per_m2": 0.28, "asymmetry": 0.0, "isotope": "115In", "quadrupole_coupling_size_MHz": 5.21, "highest_NQR_line_MHz": 0.868}, "Te1": {"Vzz_1e21_V_per_m2": 11.4, "asymmetry": 0.0}, "Te2": {"Vzz_1e21_V_per_m2": -2.33, "asymmetry": 0.0}, "Te3": {"Vzz_1e21_V_per_m2": -2.95, "asymmetry": 0.0}, "Te4": {"Vzz_1e21_V_per_m2": 7.29, "asymmetry": 0.0}}}, "ground_state": {"method": "r²SCAN+rVV10", "program": "dft", "energy_above_hull_meV_per_atom": 19, "magnetic_order": "none"}, "notes_on_the_results": {"notes": ["At Bi1, a coarser mesh of k-points changes the gradient by 6%.", "By Löwdin's projections, Bi1's p orbital along the axis of Vzz holds 0.87 electrons, and the two across it 0.88 each on average; Bi2's p orbital along the axis of Vzz holds 0.86 electrons, and the two across it 0.88 each on average. These counts move charge from anions to cations, so they compare only between sites with like neighbours, and to about 0.03 electron. In our tests an imbalance of under 0.2 electron followed the gradient poorly.", "The remaining notes are on the crystal's structure and ground state.", "Spin–orbit coupling takes the ground state's density of states at the Fermi level from 0.33 to 0.41 per eV per atom."]}, "run_times": {"this_property": ["r²SCAN+rVV10 single point with electric field gradients, 2 runs (12 atoms, 800 eV cutoff): 31 s (242 k-points) and 53 s (450 k-points) on 16 vCPUs (AMD EPYC).", "r²SCAN+rVV10 single point (12 atoms, 242 k-points): 16 s on 16 vCPUs (AMD EPYC).", "Together these used 27 vCPU-minutes."]}}